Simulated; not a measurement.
{"formula": "C5H12MgN2O9", "space_group": "P-1", "property": "Bader charges", "method": {"name": "r²SCAN+rVV10, with Bader's analysis of the density", "program": "our DFT code", "known_error": "In our tests on over 100 crystals, our DFT code's and VASP's mean charges of an element differed by 0.01 e in the median, and by about 0.3 e at most, in perchlorates, where our DFT code's match a calculation with all the electrons."}, "notes": ["Sites are numbered by element in the order of the structure's list, and are given only where an element's atoms differ by 0.05 e or more.", "A Bader charge is not an oxidation state: in a salt it's usually smaller, and in an alloy it also counts how the atoms share the space.", "Our own script averages the atoms' charges, and gives any maximum of the density on a bond between two like atoms of a non-metal or metalloid to those atoms.", "The remaining notes are on the crystal's structure and ground state.", "In a crystal of molecules, the gap in r²SCAN+rVV10 was typically 35 to 45% narrower than by G₀W₀ in our tests."], "structure": {"cell": {"a": 6.93, "b": 8.279, "c": 10.063, "alpha": 80.31, "beta": 71.08, "gamma": 66.12}, "sites": [["N", "2i", 0.2433, 0.317, 0.1408], ["N", "2i", 0.2574, 0.4123, 0.9062], ["H", "2i", 0.1413, 0.6927, 0.5153], ["H", "2i", 0.1657, 0.6929, 0.6676], ["H", "2i", 0.1888, 0.9271, 0.5486], ["H", "2i", 0.2262, 0.7369, 0.0796], ["H", "2i", 0.2349, 0.839, 0.2522], ["H", "2i", 0.2487, 0.996, 0.13], ["H", "2i", 0.2738, 0.3835, 0.8063], ["H", "2i", 0.3085, 0.024, 0.5932], ["H", "2i", 0.3263, 0.3645, 0.5388], ["H", "2i", 0.3345, 0.8622, 0.7899], ["H", "2i", 0.3369, 0.0391, 0.8285], ["H", "2i", 0.5081, 0.3619, 0.6017], ["Mg", "2i", 0.2614, 0.1395, 0.3256], ["C", "2i", 0.2361, 0.477, 0.161], ["C", "2i", 0.2405, 0.497, 0.307], ["C", "2i", 0.2346, 0.6099, 0.0597], ["C", "2i", 0.2517, 0.2835, 0.0119], ["C", "2i", 0.2517, 0.5762, 0.9217], ["O", "2i", 0.0864, 0.7626, 0.5991], ["O", "2i", 0.2322, 0.6408, 0.3374], ["O", "2i", 0.2556, 0.9513, 0.2261], ["O", "2i", 0.2558, 0.3627, 0.3901], ["O", "2i", 0.2609, 0.0131, 0.5148], ["O", "2i", 0.2538, 0.1401, 0.9852], ["O", "2i", 0.2638, 0.681, 0.8166], ["O", "2i", 0.3543, 0.3805, 0.6243], ["O", "2i", 0.3924, 0.957, 0.7521]], "relaxed_in": "r²SCAN+rVV10", "starting_structure": "a measured one from the Crystallography Open Database"}, "values": {"mean_charges_e": {"N": -1.36, "H": 0.59, "Mg": 1.77, "C": 1.12, "O": -1.29}, "charges_of_unlike_sites_e": {"H1": 0.64, "H2": 0.65, "H3": 0.64, "H4": 0.08, "H5": 0.65, "H6": 0.65, "H7": 0.54, "H8": 0.65, "H9": 0.64, "H10": 0.64, "H11": 0.65, "H12": 0.6, "C1": 0.5, "C2": 1.76, "C3": 0.01, "C4": 1.93, "C5": 1.38, "O1": -1.3, "O2": -1.28, "O3": -1.34, "O4": -1.31, "O5": -1.33, "O6": -1.27, "O7": -1.26, "O8": -1.25, "O9": -1.32}, "mean_basin_volumes_Å3": {"N": 13.1, "H": 2.2, "Mg": 4.6, "C": 6.6, "O": 17.2}}, "ground_state": {"method": "r²SCAN+rVV10", "program": "our DFT code", "energy_above_hull_meV_per_atom": 76, "magnetic_order": "none"}, "run_times": {"this_property": ["Our DFT code, r²SCAN+rVV10 single point with Bader charges (58 atoms, 90 k-points): 47 s on 16 vCPUs (Intel Xeon)."]}}